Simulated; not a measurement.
{"formula": "Sc3MgC", "space_group": "P6_3/mmc", "property": "magnetic ground state among collinear orders", "method": {"name": "r²SCAN", "program": "dft", "known_error": "On metals with no moment on V to Ni or in an f shell in our tests, it told rightly whether a magnet has a net moment or is an antiferromagnet in 4 of 7, gave moments to 7 of 18 that have no magnetic order, and made weak magnets' moments several times too large. Its competing phases and elements may have used any of our builds. Put on one zero, their energies agreed within 0.13 meV per atom in nine of ten, but about one magnetic run in fifty ended in another state."}, "notes": ["The moments are spins alone, and a site's is that within a sphere whose radius is about 0.4 of its atom's shortest bond."], "caution": "Some of these results are doubtful; see the notes after them.", "values": {"magnetic_order": "ferromagnetic", "kind_of_order_is_decided_in_this_method": true, "net_moment_μB_per_formula_unit": 1.07, "magnetisation_T": 0.12, "site_moments_μB": {"Sc": 0.12, "Mg": 0.11, "C": -0.05}, "spin_polarisation_at_fermi_level_percent": -60, "list_of_orders": [{"order": "parallel spins", "energy_meV_per_magnetic_atom": 0}, {"order": "no moments", "energy_meV_per_magnetic_atom": 22}]}, "structure": {"cell": {"a": 6.536, "c": 5.62}, "sites": [["Sc", "6h", 0.8458, 0.6916, 0.25], ["Mg", "2c", "1/3", "2/3", 0.25], ["C", "2a", 0, 0, 0]], "relaxed_in": "r²SCAN", "starting_structure": "a calculated one from the Alexandria database"}, "ground_state": {"method": "r²SCAN", "program": "dft", "energy_above_hull_meV_per_atom": 67}, "notes_on_the_results": {"notes": ["By their coarse meshes of k-points, the list's energies can be several meV off.", "The polarisation is averaged over about 0.1 eV, and is negative since it favours the minority spin.", "The crystal lies 67 meV per atom above another structure of this formula, one from OQMD in space group Pm-3m.", "DFT often gives a metal weak moments that the real one lacks, so this one's may not be real.", "This is the lowest state found from seven collinear starts. The list's distances and energies, per Sc, are from rougher runs with fewer k-points, on the structure relaxed from parallel spins. With the two compared states relaxed and with the full k-points, the best other state lies 21 meV per Sc higher."]}}